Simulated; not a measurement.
{"formula": "CsAuF4", "space_group": "Immm", "property": "Seebeck coefficient against doping and temperature", "of": {"carriers": "electrons"}, "method": {"name": "Boltzmann equation at a constant relaxation time, on HSE06's bands with spin–orbit coupling, as our own script fitted them to its levels and r²SCAN's", "program": "The DFT code and BoltzTraP2 26.3.1", "known_error": "In our only tests with gaps over 1 eV in r²SCAN, on three oxides and TiCoSb, whose gaps reach 2.2 eV, it fell short of all 14 measured coefficients, typically by a third."}, "notes": ["BoltzTraP2 interpolated the bands from 112 k-points that symmetry leaves distinct, and misses further points near the edges by about 1 meV.", "Each mass is that of one parabolic band with as many electrons and the same conductivity or Seebeck coefficient.", "While one sign of carrier conducts, the coefficient depends on how the relaxation time changes with energy, and not on its length. The second set of values has scattering in proportion to the density of states, which in doped crystals missed measurements by more, nearly always falling short, and sometimes had the wrong sign.", "The highest power factor is sought among the dopings of 10¹⁷ to 10²¹ per cm³ that give the coefficient the carriers' own sign, and leave the Fermi level within 0.5 eV of the gap.", "Doping only moves the Fermi level in the static crystal's bands, which is crude at 10²¹ per cm³. Phonon drag and polarons are left out, and whether the crystal can be so doped or so heated isn't calculated.", "The remaining notes are on the crystal's structure and ground state.", "In our tests on compounds of Rh, Ir, Pd, Pt or Au with oxygen or a halogen, the gap in r²SCAN was typically 30 to 50% narrower than HSE06's, which may itself be too wide.", "With spin–orbit coupling a gap in r²SCAN is usually too narrow, so it needn't be nearer the real one than the gap without."], "caution": "Some of these results are doubtful; see the notes after them.", "values": {"net_doping_per_cm3": [1e+18, 1e+19, 1e+20, 1e+21], "seebeck_coefficient_microvolt_per_K": {"300 K": [-734, -535, -336, -133], "600 K": [-768, -569, -370, -167], "900 K": [-790, -591, -392, -190]}, "seebeck_coefficient_with_scattering_by_density_of_states_microvolt_per_K": {"300 K": [-744, -545, -348, -151], "600 K": [-774, -576, -377, -172], "900 K": [-790, -592, -393, -190]}, "seebeck_coefficient_by_axis_microvolt_per_K": {"a": {"300 K": [-662, -463, -262, -43], "600 K": [-706, -507, -308, -103], "900 K": [-745, -547, -348, -148]}, "b": {"300 K": [-736, -537, -338, -134], "600 K": [-768, -570, -371, -167], "900 K": [-790, -591, -392, -190]}, "c": {"300 K": [-706, -507, -308, -108], "600 K": [-797, -599, -401, -214], "900 K": [-830, -631, -433, -236]}}, "conductivity_over_relaxation_time_1e18_per_ohm_m_s": {"300 K": [0.0082, 0.082, 0.81, 7.6], "600 K": [0.006, 0.06, 0.59, 5.4], "900 K": [0.0042, 0.042, 0.41, 3.7]}, "conductivity_over_relaxation_time_by_axis_1e18_per_ohm_m_s": {"a": {"300 K": [0.00061, 0.006, 0.058, 0.34], "600 K": [0.00025, 0.0025, 0.024, 0.17], "900 K": [0.00014, 0.0014, 0.013, 0.11]}, "b": {"300 K": [0.024, 0.24, 2.4, 22], "600 K": [0.018, 0.18, 1.7, 16], "900 K": [0.012, 0.12, 1.2, 11]}, "c": {"300 K": [0.00013, 0.0013, 0.013, 0.097], "600 K": [9.3e-05, 0.00093, 0.0092, 0.085], "900 K": [7.7e-05, 0.00077, 0.0076, 0.073]}}, "fermi_level_above_the_conduction_band_bottom_eV": {"300 K": [-0.17, -0.11, -0.05, 0.02], "600 K": [-0.38, -0.27, -0.15, -0.01], "900 K": [-0.62, -0.44, -0.26, -0.07]}, "conductivity_mass_in_electron_masses": {"300 K": [3.5, 3.5, 3.5, 3.7], "600 K": [4.7, 4.7, 4.8, 5.3], "900 K": [6.8, 6.8, 6.9, 7.6]}, "seebeck_mass_in_electron_masses": {"300 K": [6.4, 6.4, 6.3, 5.2], "600 K": [4.2, 4.2, 4.1, 3.6], "900 K": [3.3, 3.3, 3.3, 2.9]}, "highest_power_factor_over_relaxation_time_1e10_W_per_m_K2_s": {"300 K": 15, "600 K": 15, "900 K": 13}, "doping_at_that_power_factor_per_cm3": {"300 K": 6e+20, "600 K": 7e+20, "900 K": 9e+20}, "seebeck_coefficient_at_that_power_factor_microvolt_per_K": {"300 K": -185, "600 K": -195, "900 K": -200}, "gap_of_these_bands_eV": 4.43}, "structure": {"cell": {"a": 5.384, "b": 6.64, "c": 12.676}, "sites": [["Cs", "4i", 0, 0, 0.2162], ["Au", "2b", 0, 0.5, 0.5], ["Au", "2d", 0.5, 0, 0.5], ["F", "4g", 0, 0.2095, 0], ["F", "4j", 0.5, 0, 0.3472], ["F", "8l", 0, 0.2983, 0.3899]], "relaxed_in": "r²SCAN", "starting_structure": "a calculated one from the Materials Project"}, "ground_state": {"method": "r²SCAN", "program": "dft", "energy_above_hull_meV_per_atom": 0, "magnetic_order": "none"}, "notes_on_the_results": {"notes": ["The bands are r²SCAN's, corrected by a fit to HSE06's own levels at 38 k-points. Near the edges the fit misses a point that is left out of it by about 2 meV, on average.", "The bands have a gap of 4.43 eV, against a gap of 2.78 eV in r²SCAN with spin–orbit coupling.", "Within 0.3 eV of their bottom, the conduction bands have minima at the zone-boundary point k = (0.5, 0, 0.5) (one valley) and at the zone-boundary point k = (0, 0, 1) (one valley, 0.18 eV higher). Here k is in the reciprocal axes of the conventional cell. Valleys with a barrier of under 15 meV between them count as one.", "The values without an axis are for grains of all orientations side by side. It can conduct under 5% as well along a and along c as it does at best, so the coefficient there is of little use."]}, "run_times": {"this_property": ["r²SCAN+SOC single point with band energies, 4 runs (12 atoms, 48 k-points): from 14 s (bands at 34 k-points) to 22 s (bands at 6 k-points) on 16 vCPUs, summing to 74 s.", "Gaussian-process model of a hybrid's correction to the bands, 3 runs: 1 s each on 4 vCPUs (AMD EPYC), summing to 3 s.", "HSE06+SOC single point with band energies, 2 runs (12 atoms, 16 k-points, light settings): 52 s (bands at 14 k-points) and 71 s (bands at 18 k-points) on 16 vCPUs (AMD EPYC).", "BoltzTraP2, band interpolation and Boltzmann transport (12 atoms, 8 bands, 112 irreducible k-points): 5 s on 4 vCPUs (AMD EPYC).", "BoltzTraP2, band interpolation and search for valleys (12 atoms, 8 bands, 112 irreducible k-points): 2 s on 4 vCPUs (AMD EPYC).", "Together these used 53 vCPU-minutes."]}}